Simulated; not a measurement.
{"formula": "LaTa3O9", "space_group": "C2/m", "property": "Bader charges", "method": {"name": "r²SCAN, with Bader's analysis of the density", "program": "our DFT code", "known_error": "In our tests on over 100 crystals, our DFT code's and VASP's mean charges of an element differed by 0.01 e in the median, and by about 0.3 e at most, in perchlorates, where our DFT code's match a calculation with all the electrons."}, "notes": ["Sites are numbered by element in the order of the structure's list, and are given only where an element's atoms differ by 0.05 e or more.", "A Bader charge is not an oxidation state: in a salt it's usually smaller, and in an alloy it also counts how the atoms share the space.", "Our own script averages the atoms' charges, and gives any maximum of the density on a bond between two like atoms of a non-metal or metalloid to those atoms.", "The values leave out spin–orbit coupling.", "The remaining notes are on the crystal's structure and ground state.", "The gap in r²SCAN is typically 20 to 30% too narrow, by our tests."], "values": {"mean_charges_e": {"La": 2.2, "Ta": 3.08, "O": -1.27}, "charges_of_unlike_sites_e": {"O1": -1.28, "O2": -1.21, "O3": -1.21, "O4": -1.35, "O5": -1.25, "O6": -1.26, "O7": -1.31}, "mean_basin_volumes_Å3": {"La": 17.0, "Ta": 9.1, "O": 14.8}}, "structure": {"cell": {"a": 16.651, "b": 5.541, "c": 9.689, "beta": 125.02}, "sites": [["La", "4i", 0.1681, 0, 0.0008], ["Ta", "4i", 0.0846, 0, 0.2518], ["Ta", "4i", 0.2473, 0, 0.734], ["Ta", "4i", 0.424, 0, 0.26], ["O", "2a", 0, 0, 0], ["O", "2d", 0, 0.5, 0.5], ["O", "4i", 0.1656, 0, 0.4963], ["O", "4i", 0.3248, 0, 0.0004], ["O", "8j", 0.0091, 0.2406, 0.7673], ["O", "8j", 0.165, 0.2412, 0.233], ["O", "8j", 0.1734, 0.2495, 0.7703]], "relaxed_in": "r²SCAN", "starting_structure": "a calculated one from the Materials Project"}, "ground_state": {"method": "r²SCAN", "program": "our DFT code", "energy_above_hull_meV_per_atom": 16, "magnetic_order": "none"}, "notes_on_the_results": {"notes": ["The basins leave out 3% of the cell, where the density is under 0.001 electrons per bohr³.", "The remaining notes are on the crystal's structure and ground state.", "The crystal lies 16 meV per atom above another structure of this formula, one built by analogy with a form of PrTa₃O₉, in space group P2_1/m.", "Another structure of this formula, a measured one (COD 1540895) in space group Pnma, lies 12 meV per atom below the crystal."]}, "run_times": {"this_property": ["Our DFT code, r²SCAN single point with Bader charges (26 atoms, 120 k-points): 21 s on 16 vCPUs (AMD EPYC)."]}}